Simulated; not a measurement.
{"formula": "BaZrO3", "space_group": "I4/mcm", "property": "band gap", "method": {"name": "HSE06, without phonons or spin–orbit coupling, but for the values that name the coupling", "program": "dft"}, "structure": {"cell": {"a": 5.945, "c": 8.412}, "sites": [["Ba", "4b", 0, 0.5, 0.25], ["Zr", "4c", 0, 0, 0], ["O", "4a", 0, 0, 0.25], ["O", "8h", 0.2428, 0.7428, 0]], "relaxed_in": "r²SCAN", "starting_structure": "a calculated one from the Materials Project"}, "values": {"band_gap_eV": 4.7, "gap_type": "direct", "valence_top_at": "Γ", "conduction_bottom_at": "Γ", "least_direct_gap_eV": 4.7, "band_gap_with_spin_orbit_eV": 4.67}, "measured": ["The measured optical gap is 4.76 eV, assuming an indirect gap, at an unstated temperature, from a Tauc plot of transmission, on a single crystal, for the crystal whose published structure has space group Pm-3m (Xin et al., CrystEngComm, 2019).", "A measured optical gap includes the effect of vibrations, which usually narrow it, by as much as 1 eV in the widest gaps. The exciton's binding lowers it too, and only some calculations include that. It can lie above a calculated one where the gap is indirect or forbidden, or where it is read from a Tauc plot, which depends on the kind of transition that is assumed.", "Measured on BaZrO3 (Pm-3m): band gap 4.97 eV (powder, 295 K, diffuse reflectance).", "Measured on BaZrO3 (cubic perovskite, Pm-3m): band gap 5.3 eV.", "Measured on BaZrO3 (perovskite, Pm-3m): band gap 5.0 eV (powder, optical spectroscopy).", "Measured on BaZrO3 (cubic perovskite, Pm-3m): smallest direct gap 5.3 eV (Gamma-Gamma).", "Measured on BaZrO3 (cubic perovskite, Pm-3m): smallest direct gap 4.89 eV (UV-visible transmittance)."], "ground_state": {"method": "r²SCAN", "program": "dft", "energy_above_hull_meV_per_atom": 0, "band_gap_eV": 3.74, "magnetic_order": "none"}, "notes_on_the_results": {"notes": ["The gap with spin–orbit coupling is HSE06's, less the 0.03 eV that the coupling takes from the gap in r²SCAN on this structure."], "on_the_method": {"known_error": "In our tests on crystals other than halides to which it gave 4 to 6 eV, HSE06 missed 14 measured band gaps by 0.4 eV on average, nearly always too narrow, and 28 edges of absorption by as much, either way."}}, "run_times": {"this_property": ["HSE06 single point (10 atoms, 75 k-points): 13 s on 16 vCPUs (AMD EPYC).", "r²SCAN+SOC single point with band energies (10 atoms, 75 k-points, with a search for the band edges): 32 s on 16 vCPUs (AMD EPYC).", "Together these used 12 vCPU-minutes.", "Of these, the runs added for a study of the band edges with spin–orbit coupling used 8.5 vCPU-minutes."]}}